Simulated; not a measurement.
{"formula": "SrCa2YPd", "space_group": "P4/mmm", "property": "orbital make-up of the electronic states", "method": {"name": "r²SCAN, with Löwdin's projections of the states", "program": "our DFT code", "known_error": "In our tests on 61 crystals, our DFT code and VASP agreed within 0.05 eV on a centre and 1 point on a share nine times in ten, but another choice of orbitals often changes a share by 10 to 60% of itself, and typically moves a centre by 0.1 eV, or by 0.3 for an early metal's d and 0.7 for a metal's p."}, "notes": ["Our DFT code projects the states on free atoms' orbitals, made orthogonal by Löwdin's method, and our own script averages over energy, so counts and shares are approximate.", "A shell's centre is the mean energy of the middle 80% of its filled states, over all its element's atoms, and its marks are the means around their 10% and 90% points. Its count includes its share of the bonds, so a formally empty shell has one too.", "Energies are from the Fermi level, and states are counted down to −12 eV, or −17 for Y 4d. A shell may have gaps between its marks, so its centre is a mean and needn't be a level. Weight in a distant band can pull a mark far out, and the centre too.", "Densities of states are of both spins, and are converged to about 5%, except beside narrow peaks and in dips. Those at the Fermi level are averaged over about 0.1 eV, so beside a steep edge they take in its tail.", "The rest of the states lies in shells that aren't named, such as most elements' outer s, or in no orbital, as between the atoms. Most metals' empty p shells aren't projected on, so their neighbours' counts and shares take in part of that weight.", "The empty d shells of Sr and Ca are projected on for the shares, and not for the counts.", "The d shells of Sr, Ca and Y are wide enough to take in part of the neighbours' states, so their weight in the filled states and at the Fermi level can be too high."], "values": {"filled_shells": {"Y 4d": {"electrons_per_atom": 2.1, "centre_eV": -1.26, "lower_mark_eV": -3.8, "upper_mark_eV": -0.2}, "Pd 4d": {"electrons_per_atom": 9.5, "centre_eV": -3.59, "lower_mark_eV": -3.9, "upper_mark_eV": -3.3}}, "states_at_the_fermi_level_per_eV_per_atom": 0.61, "mean_states_per_eV_per_atom_in_ranges_from_the_fermi_level": {"−1.5 to 0 eV": 0.63, "−0.3 to 0 eV": 0.66, "0 to 0.3 eV": 0.92, "0 to 1.5 eV": 1.28}, "shares_at_the_fermi_level_percent": {"Y 4d": 30, "Sr 4d": 27, "Ca 3d": 22, "Pd 4d": 2, "the rest": 19}, "states_at_the_fermi_level_per_eV_per_atom_of_its_element": {"Sr 4d": 0.81, "Ca 3d": 0.33, "Y 4d": 0.92, "Pd 4d": 0.06}}, "structure": {"cell": {"a": 5.786, "c": 5.482}, "sites": [["Sr", "1a", 0, 0, 0], ["Ca", "2e", 0, 0.5, 0.5], ["Y", "1c", 0.5, 0.5, 0], ["Pd", "1d", 0.5, 0.5, 0.5]], "relaxed_in": "r²SCAN", "starting_structure": "a calculated one from the Alexandria database"}, "ground_state": {"method": "r²SCAN", "program": "our DFT code", "energy_above_hull_meV_per_atom": 97, "magnetic_order": "none"}, "notes_on_the_results": {"notes": ["Within 1.5 eV of the Fermi level the density of states, per eV and atom and averaged over about 0.1 eV, is highest (2.11) at +0.75 eV. It stays above half of that from +0.53 to +0.97 eV. Within 1.5 eV of the Fermi level it is lowest (0.37) at −1.40 eV."]}, "run_times": {"this_property": ["Our DFT code, r²SCAN single point with density of states, 2 runs (5 atoms, 252 k-points, 12×12×12 k-mesh for the density of states): 31 to 54 s each on 4 vCPUs.", "Of these, the runs added for the analysis of the shells (methods run: r²SCAN) used 3.6 vCPU-minutes.", "Of these, the runs added for the analysis of the Fermi level (methods run: r²SCAN) used 2.1 vCPU-minutes.", "A calculation may also rest on runs that weren't added for it."]}}